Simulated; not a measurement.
{"formula": "Fe3Rh2", "space_group": "P4/mmm", "property": "plasma frequency and Fermi velocity", "method": {"name": "r²SCAN", "program": "The DFT code and BoltzTraP2 26.3.1", "known_error": "In our tests on 28 metals, its plasma frequencies missed the measured ones by 13% in the median and were mostly too high, most of all in the magnets Fe and FeSn, at 1.7 and 2.6 times the measured."}, "notes": ["BoltzTraP2 interpolated the bands from 156 irreducible k-points. The sums over the Fermi surface are at 300 K, without spin–orbit coupling. The plasma frequency is Drude's, unscreened. All electrons are taken to have one mean free path λ, which isn't calculated. Correlations that make electrons heavier are left out.", "These are the figures of the magnetic order that is given, and can change much with that order.", "The remaining notes are on the crystal's structure and ground state.", "r²SCAN puts the magnetic metals Cr, Fe and Co too low in energy beside many of their compounds, so one that has been made can seem unstable, most of all where that element is among its competing phases.", "r²SCAN can give a metal moments that are too large, or that the real one lacks, and can choose the wrong order."], "caution": "The crystal's structure or ground state is in some doubt; see the notes after the results.", "values": {"plasma_frequency_eV": 4.89, "rms_fermi_velocity_1e5_m_per_s": 4.72, "resistivity_times_mean_free_path_1e-16_ohm_m2": 15.4, "lowest_plasma_frequency_eV": 4.68, "highest_plasma_frequency_eV": 5.0, "resistivity_times_mean_free_path_along_best_axis_1e-16_ohm_m2": 13.6, "resistivity_times_mean_free_path_along_worst_axis_1e-16_ohm_m2": 21.2, "spin_polarisation_of_current_percent": 78}, "structure": {"cell": {"a": 2.964, "c": 14.884}, "sites": [["Fe", "1a", 0, 0, 0], ["Fe", "1d", 0.5, 0.5, 0.5], ["Fe", "2g", 0, 0, 0.2044], ["Fe", "2g", 0, 0, 0.4074], ["Rh", "2h", 0.5, 0.5, 0.1017], ["Rh", "2h", 0.5, 0.5, 0.3043]], "relaxed_in": "r²SCAN", "starting_structure": "a calculated one from the Alexandria database"}, "ground_state": {"method": "r²SCAN", "program": "dft", "energy_above_hull_meV_per_atom": 7, "magnetic_order": "ferromagnetic"}, "notes_on_the_results": {"notes": ["The plasma frequency is 5.00 eV in the ab plane and 4.68 along c, with a root mean square of 4.89.", "The resistivity times λ is 13.6 × 10⁻¹⁶ Ω m² in the ab plane and 21.2 along c, with a harmonic mean of 15.4.", "The mean plasma frequency is 4.62 eV for the majority spin and 1.63 eV for the minority spin, which add in squares. In these sums the two spins have 0.09 and 0.45 states per eV and atom, with root-mean-square velocities of 11.2 and 1.71 × 10⁵ m/s. With one relaxation time, the current's spin polarisation is 78%, in favour of the majority spin.", "The remaining notes are on the crystal's structure and ground state.", "The ground state leaves out spin–orbit coupling, which is strong on Rh, and can change or remove the moments, and with them the order and any gap."]}, "run_times": {"this_property": ["r²SCAN single point with band energies, 3 runs (10 atoms, 676 k-points, spin-polarised): from 11 s (bands at 77 k-points) to 54 s (bands at 320 k-points) on 16 vCPUs, summing to 89 s.", "BoltzTraP2, band interpolation and Boltzmann transport, 2 runs (10 atoms): 32 s (19 bands, 77 irreducible k-points) and 32 s (18 bands, 156 irreducible k-points) on 4 vCPUs (AMD EPYC).", "Together these used 28 vCPU-minutes."]}}